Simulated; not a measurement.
{"film": "fluorosilicate glass (SiOF) with 7% F", "gas": "Ar", "method": "Plane-wave PAW DFT in VASP 6.6.1, at Γ, in fixed periodic cells with one neutral molecule or atom of the gas. The learned potential PET-MAD-S 1.6, with D3, proposed the sites and paths, and chose the optimiser's steps. Any structure here was then relaxed on r²SCAN+rVV10's own forces, with a cutoff of 400 eV and VASP's standard PAW datasets for most non-metals. Those settings also gave the vibrations, and leave multiple bonds such as N₂'s about 1% too long. Energies are single points at those structures, with more accurate datasets and a cutoff of 600 eV, in r²SCAN+rVV10, rev-vdW-DF2, PBE0-D3(BJ) and r²SCAN. The last lacks long-range dispersion, and any of them may prefer another site or path than the first's. Spin is assumed to be absent. Energies have no zero-point or thermal term, unless they say so.", "cells": "The film is modelled by 5 periodic cells, with no surface, which were chosen from 12 for a low energy and a wide gap. Each was built from chosen groups, with no dangling bond, by Wooten, Winer and Weaire's bond switching on our own rough springs, at a chosen 2.1 g/cm³, so its chemistry is assumed, and a deposited film has more defects. The learned potential PET-MAD-S 1.6 then relaxed each, with or without a brief anneal, and kept whichever of 50 or more local disturbances lowered it, and r²SCAN+rVV10 relaxed it to zero stress. This case tried 5 of them, with their atoms relaxed again in VASP.", "check_against_measurements": "This case has no verdict of its own. r²SCAN+rVV10's medians, with zero-point energy, were compared with measurements by marks that were set beforehand. For He, Ne, H₂, O₂, Ar and N₂ in plain, melt-quenched amorphous SiO₂ they're 0.07 eV from silica glass's heats of solution on average, and five bind too strongly. That passes the mark of 0.1 eV, but is 64% of their mean size, so it shows little more than that they're small. SiO₂ of ordinary density that was built by bond switching does the same.", "known_errors": "These are in r²SCAN+rVV10, with percentages of the values' mean size. A case's cells scatter by 0.12 eV (33%) on average, as a standard deviation, so a median of five is itself rough. In cells of 22 films, nearly all of light elements, eight k-points, relaxing at the final settings, or single points in a second code (our DFT code) each moved the value by at most 0.006 eV (under 2%) on average, as did eight copies of the cell with one molecule, in the learned potential. A harder search from another seed found a site more than 0.05 eV lower in 1 of 30 cells, by 0.38 eV (57% of that one).", "film_alone": {"atoms_in_a_cell": {"Si": 36, "F": 8, "O": 68}, "density_g_per_cm3": 2.19, "median_gap_at_Γ_eV": {"r²SCAN+rVV10": 6.45, "rev-vdW-DF2": 5.65, "PBE0-D3(BJ)": 8.45, "r²SCAN": 6.57}}, "definitions": "A cell's energy of solution is that of moving one molecule or atom from the vacuum to the lowest site found in that cell, and is negative where it binds. The gas has to stay whole, with no new covalent bond, though it may bind to a metal's ion, and H₂O, NH₃, HF and H₂ to any cation. The potential relaxed it from dozens of starts in each cell, and r²SCAN+rVV10 from the lowest few of those. A real film also has rare sites that cells so small lack, which could hold the first of a gas more tightly. The gas's vibrations are harmonic, with the film held. One whose force constant is negative or under 0.05 eV/Å² is listed as soft, and is raised to that wherever it's used. The film's strain energy is that of its atoms as they stand, with the gas taken away, minus the relaxed film's. Two of the film's atoms count as bonded up to 0.33 Å beyond their covalent radii's sum, but not a metal to a metal, Si or Ge, nor two cations that only share an edge. A bond is listed as broken or made only if their distance also changes by more than 0.5 Å.", "cells_with_a_value": 5, "median_energy_of_solution_eV": {"r²SCAN+rVV10": -0.26, "rev-vdW-DF2": -0.23, "PBE0-D3(BJ)": -0.23, "r²SCAN": -0.08}, "methods_with_dispersion_agree": {"on_the_sign": true, "spread_eV": 0.03, "as_a_percent_of_r²SCAN+rVV10's": 12}, "r²SCAN+rVV10's_median_with_the_gas's_zero-point_energy_eV": -0.25, "by_cell": {"cell 1": {"energy_above_the_free_gas_eV": {"r²SCAN+rVV10": -0.29, "rev-vdW-DF2": -0.25, "PBE0-D3(BJ)": -0.24, "r²SCAN": -0.09}, "r²SCAN+rVV10": {"zero-point_energy_above_the_free_gas's_eV": 0.01, "gas's_wavenumbers_per_cm": [30, 60, 70], "nearest_contacts_Å": "Ar···F 3.17, Ar···O 3.32, Ar···O 3.35, Ar···O 3.38, Ar···O 3.39, Ar···O 3.48", "gas's_Bader_charge": 0.0, "from_its_centre_to_the_untouched_film's_nearest_atom_Å": 3.15, "film's_largest_move_Å": "O 0.04", "film's_strain_energy_eV": 0.0, "film's_bonds_changed": "none", "film's_atoms_within_4_Å_of_that_centre": "F -0.86 2.64 -1.54; O -1.80 -2.07 1.87; O 2.44 1.27 -1.92; O -1.36 -2.89 -1.11; O -3.16 0.11 1.23; O 3.30 -0.87 -0.67; O 2.42 -2.01 1.51; O 3.19 1.42 0.67; O 1.70 -0.10 3.14; Si 3.46 0.73 -0.77; F -0.42 0.34 -3.64; O 1.60 2.43 2.57; O -0.02 -3.75 1.02; Si 1.89 -1.67 2.97; Si -2.98 -1.08 2.33; Si -0.68 -3.12 2.35"}}, "cell 2": {"energy_above_the_free_gas_eV": {"r²SCAN+rVV10": -0.26, "rev-vdW-DF2": -0.23, "PBE0-D3(BJ)": -0.2, "r²SCAN": -0.06}, "r²SCAN+rVV10": {"zero-point_energy_above_the_free_gas's_eV": 0.01, "gas's_wavenumbers_per_cm": [20, 60, 80], "nearest_contacts_Å": "Ar···F 3.08, Ar···O 3.21, Ar···O 3.26, Ar···O 3.43, Ar···O 3.46, Ar···O 3.57", "gas's_Bader_charge": 0.0, "from_its_centre_to_the_untouched_film's_nearest_atom_Å": 3.0, "film's_largest_move_Å": "O 0.08", "film's_strain_energy_eV": 0.01, "film's_bonds_changed": "none", "film's_atoms_within_4_Å_of_that_centre": "F 1.51 -2.28 1.42; O -0.24 3.14 0.58; O -0.93 -2.39 -2.02; O -2.05 1.85 2.04; O -2.21 -0.20 -2.65; O 3.25 1.47 0.24; O 1.67 2.96 -1.26; O -1.89 -3.09 0.35; F -0.43 -1.66 3.21; Si -1.80 3.04 1.00; O 2.15 1.68 2.65; Si 3.05 -1.98 1.22; O -2.67 2.75 -0.33; Si -1.09 -3.57 -0.97; Si -1.49 -1.51 -3.23; Si 0.35 3.76 -0.81; O 3.35 -1.96 -0.37; O 3.36 -0.57 1.91; Si 3.38 1.04 1.81"}}, "cell 3": {"energy_above_the_free_gas_eV": {"r²SCAN+rVV10": -0.26, "rev-vdW-DF2": -0.22, "PBE0-D3(BJ)": -0.21, "r²SCAN": -0.06}, "r²SCAN+rVV10": {"zero-point_energy_above_the_free_gas's_eV": 0.01, "gas's_wavenumbers_per_cm": [30, 60, 80], "nearest_contacts_Å": "Ar···O 3.19, Ar···O 3.28, Ar···O 3.38, Ar···O 3.39, Ar···O 3.49, Ar···O 3.50", "gas's_Bader_charge": 0.0, "from_its_centre_to_the_untouched_film's_nearest_atom_Å": 3.13, "film's_largest_move_Å": "O 0.07", "film's_strain_energy_eV": 0.01, "film's_bonds_changed": "none", "film's_atoms_within_4_Å_of_that_centre": "O -2.02 -2.08 -1.32; O 2.97 0.48 1.30; O 1.20 2.10 2.37; O -1.40 3.05 0.49; O 2.13 1.98 -1.93; O -1.22 -3.12 0.99; O -1.44 1.71 2.70; O 3.11 -1.68 -0.06; F 0.17 -3.41 -1.16; Si -1.30 -3.33 -0.59; O -0.27 3.03 -1.98; O -3.31 1.27 0.83; Si -2.39 2.36 1.58; Si -1.62 3.24 -1.11; O -2.71 2.14 -1.59; Si 0.01 1.79 3.41; O -1.29 -1.76 3.19; Si 3.88 -0.31 0.23; Si 2.76 1.89 2.04"}}, "cell 4": {"energy_above_the_free_gas_eV": {"r²SCAN+rVV10": -0.26, "rev-vdW-DF2": -0.24, "PBE0-D3(BJ)": -0.23, "r²SCAN": -0.09}, "r²SCAN+rVV10": {"zero-point_energy_above_the_free_gas's_eV": 0.01, "gas's_wavenumbers_per_cm": [20, 40, 50], "nearest_contacts_Å": "Ar···O 3.36, Ar···F 3.37, Ar···F 3.40, Ar···O 3.50, Ar···F 3.51, Ar···O 3.53", "gas's_Bader_charge": 0.0, "from_its_centre_to_the_untouched_film's_nearest_atom_Å": 3.35, "film's_largest_move_Å": "F 0.01", "film's_strain_energy_eV": 0.0, "film's_bonds_changed": "none", "film's_atoms_within_4_Å_of_that_centre": "O -3.22 0.70 0.63; F 2.80 1.73 -0.71; F 0.58 -3.32 0.43; O 1.68 1.42 2.73; F 0.14 -0.67 -3.44; O 0.98 -2.70 -2.06; O -0.19 3.13 1.94; O -2.86 -1.51 1.99; Si 0.34 2.21 3.16; O -0.64 -1.62 3.50; Si 0.27 -3.75 -1.06; O -3.01 1.83 -1.74; O -0.91 1.25 3.62; Si -3.39 2.08 -0.20"}}, "cell 5": {"energy_above_the_free_gas_eV": {"r²SCAN+rVV10": -0.24, "rev-vdW-DF2": -0.23, "PBE0-D3(BJ)": -0.23, "r²SCAN": -0.08}, "r²SCAN+rVV10": {"zero-point_energy_above_the_free_gas's_eV": 0.01, "gas's_wavenumbers_per_cm": ["soft", 20, 40], "nearest_contacts_Å": "Ar···O 3.45, Ar···O 3.50, Ar···O 3.51, Ar···O 3.58, Ar···O 3.63, Ar···F 3.69", "gas's_Bader_charge": 0.0, "from_its_centre_to_the_untouched_film's_nearest_atom_Å": 3.44, "film's_largest_move_Å": "F 0.03", "film's_strain_energy_eV": 0.0, "film's_bonds_changed": "none", "film's_atoms_within_4_Å_of_that_centre": "O -2.05 -1.94 -1.99; O -0.30 1.38 3.20; O -0.83 3.41 -0.08; O -1.86 -2.33 1.98; O 1.17 2.97 1.74; F 0.78 0.05 -3.60; O -3.45 1.42 -0.25; O 0.13 -3.37 -1.70; O -2.85 0.44 -2.61"}}}, "run_times": ["r²SCAN+rVV10 relaxation and vibrations of the free gas, in VASP (1 atoms): 98 s on 16 vCPUs (Intel Xeon).", "single points in r²SCAN+rVV10, then rev-vdW-DF2, then r²SCAN, then PBE0-D3(BJ), in VASP, 16 runs (1 to 113 atoms): 177 to 2,148 s each on 16 vCPUs (AMD EPYC, Intel Xeon).", "r²SCAN+rVV10 relaxation of the film alone, in VASP, 9 runs (112 atoms): 262 to 574 s each on 16 vCPUs (AMD EPYC).", "the search for sites and paths with the learned potential PET-MAD-S 1.6, 5 runs (113 atoms): 1,219 to 2,481 s each on 16 vCPUs (AMD EPYC).", "r²SCAN+rVV10 relaxation of the gas at a site, in VASP, 20 runs (113 atoms): 148 to 717 s each on 16 vCPUs (AMD EPYC, Intel Xeon).", "r²SCAN+rVV10 search for the saddle at a top, in VASP, 9 runs (113 atoms): 478 to 1,327 s each on 16 vCPUs (AMD EPYC, Intel Xeon).", "r²SCAN+rVV10 relaxations from both sides of the highest top, in VASP, 5 runs (113 atoms): 1,005 to 1,745 s each on 16 vCPUs (AMD EPYC, Intel Xeon).", "single points in r²SCAN+rVV10, in VASP, 10 runs (112 atoms): 221 to 589 s each on 16 vCPUs (AMD EPYC, Intel Xeon).", "r²SCAN+rVV10 vibrations of the gas in the held film, in VASP, 10 runs (113 atoms): 454 to 782 s each on 16 vCPUs (AMD EPYC, Intel Xeon)."]}